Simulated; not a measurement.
{"formula": "Sr2CaBiO6", "space_group": "C2/m", "property": "relaxed structure and formation energy", "method": {"name": "r²SCAN", "program": "dft", "known_error": "On oxides and halides in our tests, it missed measured formation enthalpies by 0.07 eV per atom and volumes by 1% on average. Its competing phases and elements may have used any of our builds. Put on one zero, their energies agreed within 0.13 meV per atom in nine of ten, but about one magnetic run in fifty ended in another state."}, "notes": ["A learned potential took the relaxation's first steps, and DFT finished it. No distortion of lower symmetry was looked for, except any that an order of spins or orbitals brings, so the crystal may be unstable against one.", "The values with spin–orbit coupling rest on a further run, with no atom moved and the spins started along c. All the others leave it out. In our tests on four compounds of Pb, formation energies lay 0.12 eV per atom below measured enthalpies on average without the coupling, and 0.03 below with it.", "The hull is built from a list of measured and predicted phases of these elements, in the same method. Most of those were relaxed by a learned potential and then loosely by DFT, which in a few left the potential's cell as it was.", "Without spin–orbit coupling, which lowers free atoms of Tl, Pb, Bi and Po, the cohesive energy is too high.", "The states at the Fermi level are averaged over about 0.1 eV.", "A label such as O1 counts that element's sites, in the structure's order.", "The formation energy is relative to fcc Sr (ferromagnetic in r²SCAN, unlike the real metal; the moments lower that metal by about 8 meV per Sr atom), fcc Ca, rhombohedral Bi and O₂ molecules.", "Our list of phases has no other structure of this formula, so none was compared.", "r²SCAN can give a metal moments that are too large, or that the real one lacks, and can choose the wrong order."], "caution": "Some of these results are doubtful; see the notes after them.", "values": {"formation_energy_eV_per_atom": -2.222, "energy_above_hull_meV_per_atom": 93, "cohesive_energy_eV_per_atom": 4.72, "band_gap_eV": 0.0, "states_at_fermi_level_per_eV_per_atom": 0.56, "unenhanced_sommerfeld_coefficient_mJ_per_K2_per_mol_of_atoms": 1.33, "density_g_per_cm3": 5.65, "volume_Å3_per_atom": 15.28, "magnetic_order": "ferromagnetic", "kind_of_order_is_decided_in_this_method": true, "net_moment_μB_per_formula_unit": 1.0, "formation_energy_with_spin_orbit_eV_per_atom": -2.176, "band_gap_with_spin_orbit_eV": 0.0, "states_at_fermi_level_with_spin_orbit_per_eV_per_atom": 0.57, "dimensions_of_bonding": 3, "is_polar": false, "nearest_neighbours_Å": {"Bi–O": 2.08, "Ca–O": 2.28, "Sr–O": 2.49}, "neighbours": {"Sr": "7 O (5 at 2.49 to 2.60 and 2 at 3.10 Å) [3 more O at 3.41 to 3.49 Å]", "Ca": "6 O (4 at 2.28 and 2 at 2.34 Å) [CaO₆ octahedron, angles 86 to 94°]", "Bi": "6 O (4 at 2.08 and 2 at 2.11 Å) [BiO₆ octahedron]", "O1": "1 Bi at 2.11 Å, 1 Ca at 2.34 Å and 3 Sr (1 at 2.49 and 2 at 3.10 Å)", "O2": "1 Bi at 2.08 Å, 1 Ca at 2.28 Å and 2 Sr at 2.56 and 2.60 Å"}, "shortest_distances_of_other_pairs_Å": {"Sr–Bi": 3.55, "Sr–Ca": 3.56}, "lowest_mixture_of_other_formulas": [{"formula": "Sr3CaBi2O9", "space_group": "P-1", "share_of_atoms": 0.75, "formation_energy_eV_per_atom": -2.238, "structure_is_by_analogy": true}, {"formula": "SrO2", "space_group": "C2/c", "share_of_atoms": 0.15, "formation_energy_eV_per_atom": -2.097, "structure_is_from": "OQMD"}, {"formula": "CaO", "space_group": "Fm-3m", "share_of_atoms": 0.1, "formation_energy_eV_per_atom": -3.219, "structure_is_from": "the Materials Project"}], "energy_above_that_mixture_meV_per_atom": 93}, "structure": {"cell": {"a": 10.346, "b": 6.003, "c": 5.975, "beta": 124.58}, "sites": [["Sr", "4i", 0.2474, 0, 0.7234], ["Ca", "2a", 0, 0, 0], ["Bi", "2d", 0, 0.5, 0.5], ["O", "4i", 0.265, 0, 0.1573], ["O", "8j", 0.0616, 0.2585, 0.3261]], "relaxed_in": "r²SCAN", "before_relaxation": {"source": "a calculated one from the Alexandria database", "space_group": "C2/m", "cell": {"a": 10.494, "b": 6.074, "c": 6.048, "beta": 124.53}, "sites": [["Sr", "4i", 0.2477, 0, 0.7225], ["Ca", "2a", 0, 0, 0], ["Bi", "2d", 0, 0.5, 0.5], ["O", "4i", 0.265, 0, 0.1534], ["O", "8j", 0.0643, 0.2572, 0.3274]]}}, "notes_on_the_results": {"notes": ["Through its 7 O, Sr shares edges with 4 Sr, 3 Ca and 3 Bi, and corners with 2 Sr, 1 Ca and 1 Bi. Through its 6 O, Ca shares edges with 6 Sr, and corners with 2 Sr and 6 Bi. Through its 6 O, Bi shares edges with 6 Sr, and corners with 2 Sr and 6 Ca.", "The SrO₂ in the mixture lies 9 meV per atom below a measured form, which is in space group I4/mmm (COD 1010114).", "The crystal's carriers and moments are those of holes in its anions' p bands. A functional without exact exchange spreads such holes too far, and so can a hybrid on the same symmetric structure. A real crystal would probably trap them, on single anions or in bonds between two, and not be a magnetic metal."]}, "run_times": {"relaxation_and_ground_state": ["The learned potential PET-MAD, first guess at the structure, which DFT may not use (10 atoms): 13 s on 4 vCPUs (AMD EPYC).", "r²SCAN single point, 2 runs (10 atoms): 9 s (4×4×4 k-mesh, spin-polarised) and 9 s (192 k-points, light settings) on 4 vCPUs (AMD EPYC).", "r²SCAN single point, 19 runs (spin-polarised): from 5 s (10 atoms, 192 k-points, light settings) to 25 s (20 atoms, 288 k-points) on 16 vCPUs (AMD EPYC), summing to 4.0 min.", "r²SCAN relaxation, 2 runs (288 k-points, spin-polarised): 19 s (10 atoms, 6 steps) and 44 s (20 atoms, 4 steps) on 16 vCPUs (AMD EPYC).", "r²SCAN single point with band energies, 2 runs (10 atoms, 576 k-points, spin-polarised): 23 s (bands at 21 k-points) and 36 s (bands at 400 k-points) on 16 vCPUs (AMD EPYC).", "r²SCAN single point with density of states (10 atoms, 5×5×5 k-mesh, 10×10×10 k-mesh for the density of states, spin-polarised): 13 s on 16 vCPUs (AMD EPYC).", "r²SCAN+SOC single point with density of states (10 atoms, 5×5×5 k-mesh, 10×10×10 k-mesh for the density of states): 54 s on 16 vCPUs (AMD EPYC).", "Together these used 1.9 vCPU-hours."]}}